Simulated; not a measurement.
{"formula": "Ag3BiS3", "space_group": "R3c", "property": "refractive index and optical absorption", "method": {"name": "r²SCAN by independent particles, moved to HSE06's gap, without excitons, local fields, phonons or spin–orbit coupling", "program": "dft", "known_error": "In our tests on 54 crystals with direct gaps over 1.2 eV, it missed the refractive index measured below the gap by 3% on average, while Abbe numbers were about a quarter too high, and absorption near the edge was often only half the measured."}, "notes": ["If p, d or f levels of Bi form a band edge, spin–orbit coupling mixes them, which can brighten a weak or forbidden transition, though not one that parity forbids, and can shrink the spread between polarisations.", "The onsets share the error of HSE06's gap. In our tests on 56 compounds of Tl, Pb or Bi, HSE06 without spin–orbit coupling missed the measured gap by 0.5 eV on average, and was usually too wide.", "Coordinates of k are in the reciprocal axes of the conventional cell.", "The remaining notes are on the crystal's structure and ground state.", "r²SCAN puts Cu's and Ag's filled d levels too high, so such a compound's gap is typically 0.6 to 1.1 eV too narrow, and can close.", "With spin–orbit coupling a gap in r²SCAN is usually too narrow, so it needn't be nearer the real one than the gap without."], "caution": "Some of these results are doubtful; see the notes after them.", "values": {"refractive_index_at_long_wavelengths": 2.85, "electronic_permittivity": 8.15, "refractive_index_at_589_nm": 3.25, "refractive_index_at_589_nm_by_polarisation": {"across c": 3.28, "along c": 3.18}, "birefringence_at_long_wavelengths": 0.062, "birefringence_at_589_nm": 0.108, "abbe_number": null, "onset_of_direct_absorption_at_1_per_μm_eV": 2.39, "onset_above_band_gap_eV": 0.78, "onset_of_direct_absorption_at_10_per_μm_eV": 2.81, "direct_absorption_at_589_nm_per_μm": 0, "efficiency_of_an_ideal_solar_cell_0.5_μm_thick_by_direct_absorption_percent": 10.1}, "structure": {"cell": {"a": 11.275, "c": 8.705}, "sites": [["Ag", "18b", 0.0344, 0.3006, 0], ["Bi", "6a", 0, 0, 0.3194], ["S", "18b", 0.2132, 0.4414, 0.3288]], "relaxed_in": "r²SCAN", "starting_structure": "a guess, made by putting other elements into another crystal's structure, and relaxing or resizing it with learned potentials"}, "ground_state": {"method": "r²SCAN", "program": "dft", "energy_above_hull_meV_per_atom": 16, "magnetic_order": "none"}, "notes_on_the_results": {"notes": ["Every transition is moved up by 0.53 eV, which makes the least direct gap 2.19 eV, as in HSE06. The band gap in HSE06 is 1.61 eV, and without phonons nothing is absorbed between the two.", "The transition across r²SCAN's least direct gap, at a point near k = (0.27, 0.01, 0.06), is weak: its Kane energy 2|p|²/m is 0.09 eV, as a mean over polarisations (0.14 across c and 0.00 along c). The first transition at that point whose mean Kane energy is 1 eV or more lies 1.12 eV higher.", "Some polarisation reaches 1 per μm at 2.24 eV, and at 2.58 eV all of them do, a spread of 0.34 eV. By axis, it is first reached at 2.24 eV across c and 2.58 eV along c.", "Up to 9 eV, the mean ε₂, smoothed by 0.1 eV, has peaks of 11 at 3.3 eV, 12 at 3.8 eV and 7.8 at 6.4 eV.", "The mean index rises by 0.4757 from 656 to 486 nm, for an Abbe number of 4.7, which doesn't count, since the crystal absorbs at or near those wavelengths.", "Sunlight (AM1.5G) offers 25.2 mA/cm² above the band gap of 1.61 eV, of which a film 500 nm thick on a mirror, with no reflection at its front, absorbs 8.6 by direct transitions. With only the radiative loss of a perfect absorber with that gap, a film's efficiency would be 10.1%. With so indirect a gap a real film also absorbs with a phonon's help, as silicon does, and could be far more efficient.", "Spin–orbit coupling, which is left out, narrows the least direct gap by 0.49 eV, and may move the onsets by as much. The absorption at 589 nm could then be much stronger. A solar cell's efficiency could be far from this one.", "The remaining notes are on the crystal's structure and ground state.", "Another structure of this formula, one built by analogy with a form of Ag₃SbS₃, in space group P2_1/c, lies 11 meV per atom below the crystal."]}, "run_times": {"this_property": ["HSE06 single point with band energies (14 atoms, 54 k-points, bands at 4 k-points): 79 s on 16 vCPUs (AMD EPYC).", "r²SCAN single point with independent-particle optics (14 atoms, 4×4×4 k-mesh, 150 bands, k·p interpolation between the k-points): 68 s on 4 vCPUs (AMD EPYC).", "r²SCAN single point with independent-particle optics (14 atoms, 4×4×4 k-mesh, 1 k-point for the optics, 24 empty bands): 29 s on 4 vCPUs (AMD EPYC).", "Together these used 28 vCPU-minutes."]}}